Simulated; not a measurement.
{"formula": "BiSnTe2", "space_group": "Cmcm", "property": "relaxed structure and formation energy", "method": {"name": "r²SCAN+rVV10", "program": "dft", "known_error": "On layered crystals in our tests, it missed measured formation enthalpies by 0.08 eV per atom and volumes by 1.9% on average. Its competing phases and elements may have used any of our builds. Put on one zero, their energies agreed within 0.13 meV per atom in nine of ten, but about one magnetic run in fifty ended in another state."}, "notes": ["DFT took every step of the relaxation. No distortion of lower symmetry was looked for, except any that an order of spins or orbitals brings, so the crystal may be unstable against one.", "The values with spin–orbit coupling rest on a further run, with no atom moved. All the others leave it out.", "The hull is built from a list of measured and predicted phases of these elements, in the same method. Most of those were relaxed by a learned potential and then loosely by DFT, which in a few left the potential's cell as it was.", "Without spin–orbit coupling, which lowers free atoms of Tl, Pb, Bi and Po, the cohesive energy is too high.", "The states at the Fermi level are averaged over about 0.1 eV.", "A label such as Te1 counts that element's sites, in the structure's order.", "The formation energy is relative to rhombohedral Bi, grey Sn and trigonal Te.", "Our list of phases has no other structure of this formula, so none was compared."], "caution": "Some of these results are doubtful; see the notes after them.", "structure": {"cell": {"a": 4.575, "b": 25.304, "c": 4.399}, "sites": [["Bi", "4c", 0, 0.0559, 0.25], ["Sn", "4c", 0, 0.3119, 0.25], ["Te", "4c", 0, 0.1826, 0.25], ["Te", "4c", 0, 0.4318, 0.25]], "relaxed_in": "r²SCAN+rVV10", "before_relaxation": {"source": "a calculated one from the Alexandria database", "space_group": "Cmcm", "cell": {"a": 4.677, "b": 25.252, "c": 4.456}, "sites": [["Bi", "4c", 0, 0.0569, 0.25], ["Sn", "4c", 0, 0.3135, 0.25], ["Te", "4c", 0, 0.182, 0.25], ["Te", "4c", 0, 0.434, 0.25]]}}, "values": {"formation_energy_eV_per_atom": -0.158, "energy_above_hull_meV_per_atom": 100, "cohesive_energy_eV_per_atom": 2.91, "band_gap_eV": 0.0, "states_at_fermi_level_per_eV_per_atom": 0.4, "unenhanced_sommerfeld_coefficient_mJ_per_K2_per_mol_of_atoms": 0.94, "density_g_per_cm3": 7.6, "volume_Å3_per_atom": 31.83, "magnetic_order": "none", "formation_energy_with_spin_orbit_eV_per_atom": -0.155, "band_gap_with_spin_orbit_eV": 0.0, "states_at_fermi_level_with_spin_orbit_per_eV_per_atom": 0.37, "dimensions_of_bonding": 2, "is_polar": false, "nearest_neighbours_Å": {"Sn–Te": 3.03, "Bi–Te": 3.19}, "neighbours": {"Bi": "5 Te (4 at 3.19 and 1 at 3.21 Å) and 2 Bi at 3.58 Å", "Sn": "6 Te (1 at 3.03, 4 at 3.18 and 1 at 3.27 Å) [SnTe₆ octahedron]", "Te1": "5 Sn (4 at 3.18 and 1 at 3.27 Å) and 1 Bi at 3.21 Å", "Te2": "1 Sn at 3.03 Å and 4 Bi at 3.19 Å"}, "lowest_mixture_of_other_formulas": [{"formula": "SnTe", "space_group": "Fm-3m", "share_of_atoms": 0.417, "formation_energy_eV_per_atom": -0.283, "structure_is_from": "the Materials Project"}, {"formula": "Bi4Te3", "space_group": "R-3m", "share_of_atoms": 0.292, "formation_energy_eV_per_atom": -0.202, "structure_is_from": "the Materials Project"}, {"formula": "Bi2SnTe4", "space_group": "R-3m", "share_of_atoms": 0.292, "formation_energy_eV_per_atom": -0.279, "structure_is_from": "the Materials Project"}], "energy_above_that_mixture_meV_per_atom": 100}, "notes_on_the_results": {"notes": ["Through its 5 Te, Bi shares edges with 4 Bi and 4 Sn, and corners with 4 Bi (Bi–Te–Bi 169°) and 1 Sn. Through its 6 Te, Sn shares edges with 4 Bi and 8 Sn, and corners with 1 Bi and 4 Sn (Sn–Te–Sn 175°).", "The strongest bonds, judged by their lengths, form layers, and the shortest contact between those is Bi–Bi at 3.58 Å.", "Started from a learned potential's guess instead, DFT relaxes the crystal into another form, which isn't clearly lower.", "No lower state came from starting with parallel or opposed spins."]}, "run_times": {"relaxation_and_ground_state": ["The learned potential PET-MAD, first guess at the structure, which DFT may not use (8 atoms): 12 s on 4 vCPUs (AMD EPYC).", "r²SCAN+rVV10 single point, 14 runs (8 atoms): from 9 s (120 k-points, light settings) to 45 s (120 k-points, spin-polarised, light settings) on 4 vCPUs (Intel Xeon), summing to 5.2 min.", "r²SCAN+rVV10 single point, 8 runs (16 atoms, spin-polarised, light settings): from 7 s to 21 s (both of those: 60 k-points) on 16 vCPUs, summing to 1.8 min.", "r²SCAN+rVV10 relaxation, 5 runs (8 atoms): from 11 s (144 k-points, 6 steps) to 31 s (80 k-points, 7 steps) on 16 vCPUs, summing to 2.0 min.", "r²SCAN+rVV10 relaxation (8 atoms, 60 k-points, 8 steps): 22 s on 4 vCPUs (Intel Xeon).", "r²SCAN+rVV10 single point with band energies (8 atoms, 243 k-points, bands at 182 k-points): 29 s on 16 vCPUs (Intel Xeon).", "r²SCAN+rVV10 single point with density of states (8 atoms, 100 k-points, 800-point k-mesh for the density of states): 14 s on 16 vCPUs (Intel Xeon).", "r²SCAN+rVV10+SOC single point with density of states (8 atoms, 100 k-points, 800-point k-mesh for the density of states): 2.2 min on 16 vCPUs (Intel Xeon).", "Together these used 2.2 vCPU-hours."]}}